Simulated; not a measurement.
{"formula": "SeS", "space_group": "C2", "property": "piezoelectric response", "method": {"name": "r²SCAN+rVV10, from the Berry phases and stresses of strained cells, the Born charges and the vibrations at Γ, at 0 K, with the response to a field in r²SCAN", "program": "our DFT code", "known_error": "In our tests of r²SCAN on three crystals like wurtzite, d₃₃ was 2 to 20% from the measured one, and a soft crystal's coefficients, or those whose electrons' and atoms' parts largely cancel, can be much further off."}, "notes": ["The coefficients are the independent ones of one domain, in Voigt's notation, with x along a and y in the plane of a and b. e is for a held strain, and d for a free crystal.", "The remaining notes are on the crystal's structure and ground state.", "The gap in r²SCAN+rVV10 is typically 20 to 30% too narrow, by our tests."], "caution": "Some of these results are doubtful; see the notes after them.", "values": {"largest_longitudinal_e_C_per_m2": 0.32, "largest_longitudinal_d_pC_per_N": 29.9, "largest_shear_d_pC_per_N": null, "size_of_hydrostatic_d_pC_per_N": 12.0, "largest_longitudinal_g_mV_m_per_N": 413, "largest_thickness_coupling_k2_percent": 8.0, "largest_shear_thickness_coupling_k2_percent": 16.9, "largest_clamped_film_e31f_C_per_m2": 0.31, "largest_harvesting_figure_GPa": 1.7, "e_C_per_m2": {"e14": 0.11, "e16": 0.13, "e21": 0.1, "e22": 0.14, "e23": 0.15, "e25": 0.16, "e34": 0.12, "e36": 0.1}, "d_pC_per_N": null, "elastic_constants_GPa": {"C11": 17.3, "C12": 2.0, "C13": 14.2, "C22": 31.5, "C23": -1.7, "C33": 20.6, "C44": 3.2, "C55": 14.7, "C66": 4.5, "C15": 1.7, "C25": -1.0, "C35": -0.8, "C46": -0.1}}, "structure": {"cell": {"a": 8.059, "b": 5.379, "c": 5.013, "beta": 89.93}, "sites": [["Se", "4c", 0.1086, 0, 0.1683], ["S", "4c", 0.0966, 0.3586, 0.3541]], "relaxed_in": "r²SCAN+rVV10", "starting_structure": "a calculated one from the Alexandria database"}, "ground_state": {"method": "r²SCAN+rVV10", "program": "our DFT code", "energy_above_hull_meV_per_atom": 56, "magnetic_order": "none"}, "repeats": [{"of": "piezoelectricity", "report": ["Where the record gives no value, any figure that this repeat has for it isn't a value either.", "VASP relaxed the crystal again, and strained it with its atoms held, for the stress, the forces and the Berry phase in r²SCAN+rVV10. Its vibrations at Γ and Born charges then give the atoms' shifts and what they add. The electronic permittivity, on which k² and g rest in part, is our DFT code's.", "Piezoelectric stress coefficients, with x along a and y in the plane of a and b: e₁₄ = 0.11, e₁₆ = 0.12, e₂₁ = 0.10, e₂₂ = 0.14, e₂₃ = 0.15, e₂₅ = 0.16, e₃₄ = 0.12 and e₃₆ = 0.10 C/m². Strain coefficients, for a free crystal: d₁₄ = 35.4, d₁₆ = 27.3, d₂₁ = −7.0, d₂₂ = 5.9, d₂₃ = 13.0, d₂₅ = 12.5, d₃₄ = 37.9 and d₃₆ = 22.0 pC/N.", "Elastic constants, with the atoms free and no field: C₁₁ = 17.4, C₁₂ = 2.1, C₁₃ = 14.2, C₂₂ = 31.5, C₂₃ = −1.7, C₃₃ = 20.7, C₄₄ = 3.2, C₅₅ = 14.7, C₆₆ = 4.5, C₁₅ = 1.6, C₂₅ = −0.9, C₃₅ = −0.8 and C₄₆ = 0.0 GPa.", "The longitudinal e is largest in size along (x, y, z) = (0.52, 0.64, 0.56), at +0.31 C/m². Of that, +0.10 comes from the electrons with the atoms held, and +0.21 from the atoms' shifts.", "A plate's most nearly longitudinal thickness vibration has a coupling k² of up to 7.8%, with the plate's normal along (x, y, z) = (0.54, 0.70, 0.47). Along it, the static permittivity with the cell held is 6.5, and the stiffness against stretching is 20 GPa. A shear thickness vibration's k² is up to 16.4%, with the normal along (x, y, z) = (0.74, 0.00, 0.68). Its motion is along (x, y, z) = (0.00, 1.00, 0.00), with an e of 0.23 C/m² in size and a stiffness at zero field of 3.9 GPa. The static permittivity along that normal is 7.5.", "In a film that its substrate holds in the plane, the transverse coefficient e₃₁,f, which is the charge on its faces for a stretch in the plane, is up to 0.30 C/m² in size, with the film's normal along (x, y, z) = (0.56, 0.34, 0.75). With that normal, e₃₁,f is −0.30 C/m² for a stretch along (x, y, z) = (−0.25, 0.94, −0.24), against −0.08 for one across that. Of the −0.30, −0.05 comes from the electrons with the atoms held, and −0.25 from the atoms' shifts, to which the vibration at 166 cm⁻¹ (53% S and 47% Se, by kinetic energy) gives −0.15. The harvesting figure e₃₁,f²/ε is up to 1.7 GPa, with the normal along b, where e₃₁,f is 0.29 C/m² in size and the film's relative permittivity is 5.5.", "In size, the largest longitudinal d is 29.6 pC/N, along (x, y, z) = (0.44, 0.60, 0.67). The largest voltage coefficient g of a plate with electrodes on its faces, which is d over the free crystal's permittivity, both along its normal, is 409 mV m/N, along (x, y, z) = (0.47, 0.67, 0.58). The largest shear coefficient of any cut is 61.8 pC/N in size, with the field along (x, y, z) = (0.64, 0.00, 0.77), and the shear in a plane that contains the field. The hydrostatic coefficient, which is the polarisation that an equal pressure on all sides gives, is 11.9 pC/N in size. For a field along the polar axis, in whichever sense gives the larger result, the least of the three principal strain coefficients is −8.8 pC/N.", "In VASP, the tensor d and the least principal strain rest on a strain or a vibration so soft that a small error in the forces would change them by more than a quarter.", "The repeat took the electronic permittivity from our DFT code, so it doesn't test that."], "run_times": {"this_calculation": ["The learned potential PET-OMat, finite-difference Hessian to precondition DFT's relaxation, 2 runs (4 atoms): 8 s each on 4 vCPUs (Intel Xeon).", "Our DFT code, r²SCAN+rVV10 finite-difference Γ-point phonons with their ground state (4 atoms, 144 k-points): 22 s on 16 vCPUs (AMD EPYC).", "Our DFT code, r²SCAN DFPT permittivity and Born charges with their ground state (4 atoms, 144 k-points, further k-points of its own for the field's response): 12 s on 16 vCPUs (AMD EPYC)."]}}], "notes_on_the_results": {"notes": ["Strain coefficients, for a free crystal, as calculated but too unsure to count: d₁₄ = 36.1, d₁₆ = 28.0, d₂₁ = −6.8, d₂₂ = 5.9, d₂₃ = 13.0, d₂₅ = 12.5, d₃₄ = 37.8 and d₃₆ = 22.5 pC/N.", "The longitudinal e is largest in size along (x, y, z) = (0.53, 0.64, 0.56), at +0.32 C/m². Of that, +0.11 comes from the electrons with the atoms held, and +0.21 from the atoms' shifts.", "A plate's most nearly longitudinal thickness vibration has a coupling k² of up to 8.0%, with the plate's normal along (x, y, z) = (0.54, 0.70, 0.47). Along it, the static permittivity with the cell held is 6.4, and the stiffness against stretching is 20 GPa. A shear thickness vibration's k² is up to 16.9%, with the normal along (x, y, z) = (0.74, 0.00, 0.67). Its motion is along (x, y, z) = (0.00, 1.00, 0.00), with an e of 0.23 C/m² in size and a stiffness at zero field of 3.9 GPa. The static permittivity along that normal is 7.5.", "In a film that its substrate holds in the plane, the transverse coefficient e₃₁,f, which is the charge on its faces for a stretch in the plane, is up to 0.31 C/m² in size, with the film's normal along (x, y, z) = (0.57, 0.34, 0.75). With that normal, e₃₁,f is −0.31 C/m² for a stretch along (x, y, z) = (−0.26, 0.94, −0.24), against −0.08 for one across that. Of the −0.31, −0.06 comes from the electrons with the atoms held, and −0.25 from the atoms' shifts, to which the vibration at 165 cm⁻¹ (53% S and 47% Se, by kinetic energy) gives −0.15. The harvesting figure e₃₁,f²/ε is up to 1.7 GPa, with the normal along b, where e₃₁,f is 0.29 C/m² in size and the film's relative permittivity is 5.5.", "The strain coefficients d are too unsure to count one by one, since together they would change by more than a quarter with C₁₁, C₂₂, … C₆₆ each 1 GPa stiffer and the vibrations stiffer by their likely error. Most of that change comes from the elastic constants. So stiffened, the largest shear coefficient would be 46.4 pC/N. The largest longitudinal d is less sensitive, and is 29.9 pC/N in size, with the field along (x, y, z) = (0.44, 0.60, 0.66). A plate's largest voltage coefficient g is less sensitive, and is 413 mV m/N in size, with the field along (x, y, z) = (0.47, 0.67, 0.57). The hydrostatic coefficient, which is the polarisation that an equal pressure on all sides gives, is less sensitive, and is 12.0 pC/N in size. The least principal strain coefficient for a field along the polar axis is too unsure to count as a result, since a small error in the forces would change it by more than a quarter.", "Those oversensitive figures came out as follows: the largest shear coefficient 62.6 pC/N and the least principal strain coefficient −8.6 pC/N.", "The remaining notes are on the crystal's structure and ground state.", "The crystal's relaxation moved far from the starting structure.", "Another structure of this formula, one built by analogy with a form of TeSe, in space group P1, lies 13 meV per atom below the crystal."]}, "run_times": {"this_property": ["Our DFT code, r²SCAN+rVV10 finite-difference Γ-point phonons with their ground state (4 atoms, 144 k-points): 23 s on 16 vCPUs (AMD EPYC).", "Our DFT code, r²SCAN DFPT permittivity and Born charges with their ground state (4 atoms, 144 k-points, further k-points of its own for the field's response): 14 s on 16 vCPUs (AMD EPYC).", "Our DFT code, r²SCAN+rVV10 single point with Berry-phase polarisation, 9 runs (4 atoms, 7×7×7 k-mesh): 34 to 84 s each on 4 vCPUs, summing to 8.4 min.", "Together these used 43 vCPU-minutes."]}}